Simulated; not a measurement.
{"formula": "Eu3Bi2S4F4", "space_group": "I4/mmm", "property": "Bader charges", "method": {"name": "r²SCAN+rVV10, with Bader's analysis of the density", "program": "our DFT code", "known_error": "In our tests on over 100 crystals, our DFT code's and VASP's mean charges of an element differed by 0.01 e in the median, and by about 0.3 e at most, in perchlorates, where our DFT code's match a calculation with all the electrons."}, "notes": ["Sites are numbered by element in the order of the structure's list, and are given only where an element's atoms differ by 0.05 e or more.", "A Bader charge is not an oxidation state: in a salt it's usually smaller, and in an alloy it also counts how the atoms share the space.", "Our own script averages the atoms' charges, and gives any maximum of the density on a bond between two like atoms of a non-metal or metalloid to those atoms.", "Electrons between the atoms, as in an electride, count as an atom's unless the density has a maximum there.", "The values leave out spin–orbit coupling.", "The remaining notes are on the crystal's structure and ground state.", "r²SCAN puts Eu's filled 4f levels too high, which narrows the gap of a compound of divalent Eu or closes it, and its volume can be 5% too small."], "caution": "The crystal's structure or ground state is in some doubt; see the notes after the results.", "values": {"mean_charges_e": {"Eu": 1.78, "Bi": 1.19, "S": -1.09, "F": -0.84}, "charges_of_unlike_sites_e": {"Eu1": 1.9, "Eu2": 1.71, "S1": -1.18, "S2": -1.0}, "mean_basin_volumes_Å3": {"Eu": 17.5, "Bi": 23.5, "S": 27.1, "F": 13.5}}, "structure": {"cell": {"a": 4.044, "c": 32.041}, "sites": [["Eu", "2a", 0, 0, 0], ["Eu", "4e", 0, 0, 0.4076], ["Bi", "4e", 0, 0, 0.1994], ["S", "4e", 0, 0, 0.1194], ["S", "4e", 0, 0, 0.3005], ["F", "8g", 0, 0.5, 0.0427]], "relaxed_in": "r²SCAN+rVV10", "starting_structure": "a calculated one from the Open Quantum Materials Database"}, "ground_state": {"method": "r²SCAN+rVV10", "program": "our DFT code", "energy_above_hull_meV_per_atom": 16, "magnetic_order": "ferromagnetic", "kind_of_order_is_decided_in_this_method": false}, "notes_on_the_results": {"notes": ["The remaining notes are on the crystal's structure and ground state.", "The magnetic order is undecided, since the lowest states are too close to rank with confidence.", "r²SCAN+rVV10 can choose the wrong magnetic order in a metal."]}, "run_times": {"this_property": ["Our DFT code, r²SCAN+rVV10 single point with Bader charges (13 atoms, 324 k-points, spin-polarised): 53 s on 16 vCPUs (AMD EPYC)."]}}